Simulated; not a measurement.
{"film": "TaN", "face": "ε-TaN(10-11)", "precursor": "TaBr5", "co_reactants": ["(CH3)2NNH2"], "about": "A calculated cycle of thermal atomic layer deposition (ALD), in growth on one face of the film itself, so it says nothing of nucleation on another material. Its values are calculated, and use a measurement only where they say so. The precursor and the process may never have been tried, and volatility wasn't calculated. * marks an adsorbed species, (g) a gas and (s) a solid. Formulas show which atoms are joined, and no multiple bonds.", "caveat": "In rev-vdW-DF2's tests of this slab with Cl, CO and an adatom, a finer k-mesh than the energies' moved an energy of adsorption by up to 0.02 eV (0.7%), a wider cell (where the site was the same) by 0.006 eV (0.3%), and more held layers by 0.03 eV (1.1%), where the percentages are of those energies' mean size. Vibrations are taken on a rigid slab, so by the reduced mass the stretch of a bond to one of its N, other than H's, can be a quarter or more too low. The film is taken to be this form of the crystal, though it may grow in another, or be amorphous.", "series": ["Thermal ALD on ε-TaN(10-11) with (CH3)2NNH2, in which the metal's precursor changes", "Thermal ALD on ε-TaN(10-11) from TaBr5, in which the co-reactant changes", "Thermal ALD from TaBr5 and (CH3)2NNH2, in which the film or its face changes"], "conditions": "TaBr5 at 10 Pa for 2 s, then (CH3)2NNH2 at 100 Pa for 10 s, each followed by 5 s in vacuum.", "method": {"slab": "The slab was cut from the crystal at rev-vdW-DF2's lattice (a = 5.210, c = 2.913 Å), and is 9.2 Å thick, with its lowest 58% of atoms held and N outermost. In rev-vdW-DF2 it had the lowest surface energy of 12 endings with the film's own formula, of 4 low-index faces that aren't polar, each in its smallest cell.", "dft": "Plane-wave PAW DFT in our DFT code. Each adsorbed fragment and each step was calculated alone on a slab about 11 to 14 Å wide. Learned potentials proposed poses and paths, and rev-vdW-DF2 gave the structures and the adsorbates' harmonic vibrations. r²SCAN+rVV10, optB88-vdW and RPBE are single points on those. optB88-vdW is close kin to rev-vdW-DF2, so their agreement shows little. RPBE has no dispersion, and can leave a molecule unbound on those structures, which acts as a false barrier to its landing, so its kinetics means little for bulky precursors.", "network": "The steps were listed by rule: the loss of each ligand, the scissions of small fragments, chosen transfers of H and of ligands, and the ways to volatile products. A step outside that list may be faster. A metal complex or silane that any of our cycles doses is taken only in the pose in which it lands, even where a step makes it on the face. Some have a form that is lower by 0.2 to about 2 eV, so such a step can be far too slow. A larger ligand breaks down only by the one or two routes that a rough search with the learned potential PET-MAD found easiest, and takes H in one order. That choice matters: for one Ru precursor, adding other cycles' carbon fragments cut the growth 7 to 600 times, and the precursor's own deposition thousands of times. On a nitride the metal can also take one NH3, or a fragment of it, which may have fewer H as ligands leave. It keeps that while its other ligands leave in one assumed order. The metal and its N then join a nitride as at a kink, bare or with one adsorbed O, or in the further run with one halogen, and nitrides can grow in every run. No N bridges two adsorbed metal atoms, and the slab's own N can be bonded to, but leaves only by way of the solid. An amine or a hydrazine gives the metal N only by breaking on the face. For crowding, species with only N, H and the metal count as a co-reactant's, whichever reactant brought their N.", "rates": "Harmonic transition-state theory, on the adsorbates' own modes less a saddle's lowest, with those under 50 cm⁻¹ raised to that, and ideal gases with their full entropy. There's no tunnelling, and equivalent paths count once. Diffusion and a molecule's landing in its adsorbed state are assumed to have no barrier. An atom joins or leaves a solid, with no barrier, as a bare adatom. On a flat face a lone one usually lies well above the solid, so the last ligand may leave more easily at a real step or island. A metal atom can also do so with one of the face's O, as at a kink, and in a further run with one halogen. Either can give etching, which may or may not be real. Where DFT's layers of a compound film's own elements, or of Al or Zn, gather into islands, atoms also pass straight between those and the solids, which can speed etching as well as growth, though a step's values are a lone adatom's. Other atoms first have to leave theirs.", "simulation": "Our own mean-field rate equations, with 15 sites a nm² and nothing fitted to measurements, ran from the clean face for up to 100 cycles. Residues can go on building up for thousands, so even a growth that isn't marked as still changing may later fall, or stop. By-products never return, one with a metal, Si or B but no C or H leaves no faster than its vapour pressure in that functional allows (where it isn't also a reactant, and the calculated solids and 100 Pa of O2 can make it up; RPBE's is often many powers of ten above the others', and can give false etching), and the face keeps its structure. In a cycle, residues stay on top and block the face, and a solid that their chemical potentials favour is only noted. The precursor was also run by itself, on the steps that all its cycles on this face share, and once more with its metal's carbides, nitrides, oxides and phosphides free to grow and one atomic layer of the film within reach. Any carbon of its own can also become graphite, with no barrier, in a third such run, and in no other. In those three its own O, and its N except on a nitride, are crowded as its other fragments are. No other solid has a surface of its own, so the model can miss the growth of an oxide that ends a real window. The cycles ended sooner only where they repeated exactly, or were very slow to integrate. Any others are marked as still changing if their deposit varied by over 5% plus 0.005 atoms a nm² in the last 30, unless they swing. A swing's mean can depend on the time steps. The metal and each calculated compound of the film's two elements can grow, with no barrier to nucleation or to mixing, though a bare metal atom reaches a compound only through its pure solid, and one atomic layer of the earlier film can react in each cycle, or in the whole of a reactant's run by itself. Many windows rest on that depth. Bare foreign adatoms that are under 1e-20 a site name no solid, unless the face also holds islands of them, or bare carbon chains.", "crowding": "A fragment's binding weakens as in DFT's layers of it, or of one with the same two or more atoms other than H, and steeply beyond the densest, which a small cell can make too sharp for a large ligand. Any other, and NH3, is raised by the layer's spreading pressure times its van der Waals footprint, and if it's volatile by at most its binding. Any attraction in DFT's layers is left out, unless single atoms gather into islands. A gas with a calculated vapour pressure counts as volatile above 1e-4 Pa, a sharp switch that can itself start or stop the growth. Only this cycle's own layers lend their curves, so another cycle on this face may crowd the same fragment differently. A molecule that may lie on top of the layer takes almost no room, so one that evaporates slowly can pile up past a layer. A metal complex's saddle is raised as its reactants are, and any other by the mean of its two sides. There are no hydrogen bonds between unlike species, so NH3 and H2O are hindered too much. In 5678 of our rev-vdW-DF2 calculations of a fragment or a saddle in a layer of another, made after this rule was chosen, the mean rise was 0.52 eV, and 0.80 eV by this rule, whose mean error was 0.50 eV (77% of the rises' mean size). 40% of those layers were of O, CO, Cl or F, and 75% on pure metals. A full layer can jam, since a step's products need their whole size in it, which can give a false lack of growth. Growth can be very sensitive to those sizes: making one residue 7% smaller cut one cycle's a hundredfold, and giving fragments that differ only in H their own sizes, in place of one, moved some onsets by over 200 K, in several functionals alike. The model also assumes that H crowds only H, that bare metal atoms crowd only each other, that a co-reactant's own O, N, halogen, Si, B, Al or Zn species crowd only each other (but for O beside a halide or oxide precursor), and that all the rest crowd each other. In DFT's layers those groups do crowd each other. The assumption stands in for a real layer's defects and for reactions on top of it, so the groups' amounts can add up to more than a real face holds. One further run has a single group. Where a layer was calculated in two cells, and its lone fragment binds more strongly in the wider one than in the narrower, that gain is left out, as is any smaller repulsion."}, "checks_against_measurements": ["This model missed our pass mark against published processes (70% of each outcome right, and temperatures within 50 K, better than guessing their median and 75% in order). So did an earlier version, whose cases guided its changes. It ran at its own doses, on flat faces, and is fitted to no case, but wasn't built blind to any. Growth counted, self-limited or not, at any temperature that the paper tried, unless one foreign solid stayed favoured. The figures are rev-vdW-DF2's. Its new cases are too few for a pass. Of 6 processes that grew the metal, it grew it in 3, but all of those are just old cases with one more dose. In 6 that grew an oxide or a nitride, it grew no metal, but nothing else either. For 7 precursors, its temperatures of decomposition were a mean 219 K from the published ones (42% of the absolute temperature; +162 K with its sign), or 120 K (23%; +40 K) if their carbon can become graphite, against 85 K for guessing their median. Many of the published ones are only upper bounds, and one is disputed. On the old cases, which are no test of the changes, it grew the metal in 19 of the 24 that did (RPBE in 4, and rev-vdW-DF2 in 2 if every adsorbate crowds every other), and wrongly in 3 of the 11 that didn't. It was off by 78 K (16%; +58 K) in 18 lowest reported temperatures of growth, against 47 K for guessing, and by 267 K (50%; +255 K) in 8 of decomposition, or 126 K (24%; +37 K) with graphite, against 86 K. Temperatures outside 50 to 650 °C count as those ends, and without graphite 9 of the 15 precursors didn't decompose below 650 °C. Most of the processes that grew the metal burn the ligands of Ru, Rh or Ir, and none confirms the model's growth from a chloride, or of a silicide or an aluminide.", "The model also missed our pass mark on published processes for Co, Cu, Ni, Pt, W and four nitrides, with no silicide or aluminide among them. They were listed beforehand, but the model was then changed after runs on closely related cycles, and a few weren't calculated. In rev-vdW-DF2 it grew the metal in 13 of 15 that did (7 if every adsorbate crowds every other, and 4 in RPBE), though two of those were only a Cu precursor's own decomposition. The count stayed at 13 until more of nitrogen's steps were added, which made it 14, but that came after these results had been seen, so the gain is no test. It grew the metal in just 2 of 12 more that had been set aside as poorer tests. It grew a conducting nitride in 2 of 10 that did, and only from 450 °C. Of 28 that gave an oxide, another nitride or nothing, it wrongly grew the conductor in 11 (4 with that crowding), and nothing in 14. With O₂ or O₃ as the only co-reactant, all 12 processes of Co, Cu, Ni and W really gave oxides, but it gave the metal in 7. It was off by a mean 122 K (23% of the absolute temperature; +89 K with its sign) in 11 lowest reported temperatures of growth, most of all on the nitrides, against 79 K for guessing their median. In 11 temperatures of decomposition, many only bounds and none on Cu or Ni, it was off by 264 K (51%; +264 K), or 135 K (26%; +84 K) with graphite, against 66 K. Those figures count as 650 °C the 2 that didn't grow below that, and the 7 that didn't decompose (1 with graphite).", "Against the tabulated enthalpies of 26 whole reactions of 12 precursors (halides, carbonyls and RuO₄), for each molecule of precursor, the mean absolute error was 1.57 eV (47% of the mean size) in rev-vdW-DF2, 1.59 (47%) in r²SCAN+rVV10, 1.94 (57%) in optB88-vdW and 1.76 (52%) in RPBE. Every one was too far uphill in every method, so the methods' spread doesn't show this error. VASP repeated three of them in all but RPBE, and was a further 0.05 to 0.36 eV uphill (2% to 13% of the error). In rev-vdW-DF2, 93 differences between them of over 0.3 eV (5.1 on average) were 15% off, and 95% had the right sign. So rev-vdW-DF2 missed our pass mark (0.5 eV and 15%). For 3 that burn two precursors' ligands, the mean absolute error was 5.53 eV (8.9% of the mean size) in rev-vdW-DF2, 4.46 (7.1%) in r²SCAN+rVV10, 5.67 (9.1%) in optB88-vdW and 4.88 (7.8%) in RPBE. So rev-vdW-DF2 missed our pass mark (the same).", "Against 15 barriers of small molecules on Ru, Rh, Ir and NiAl, derived from measurements (three are those of functionals that match molecular beams, one of them RPBE), the mean absolute error was 0.41 eV (46% of the mean size) in rev-vdW-DF2, 0.50 (55%) in r²SCAN+rVV10, 0.35 (39%) in optB88-vdW and 0.16 (18%) in RPBE. On average rev-vdW-DF2 put the 7 from the gas 0.56 eV (77%) too low, the 5 splittings on the surface 0.29 eV (31%) too low and the 3 recombinations 0.28 eV (22%) too high. In rev-vdW-DF2, 29 differences between them of over 0.2 eV (0.87 on average) were 58% off, and 86% had the right sign. So rev-vdW-DF2 missed our pass mark (0.2 eV and 25%, with differences under 50% off and 85% right in sign). RPBE met it. Trends between faces are barely tested. No measured case had a halogen, a precursor or a large ligand, or was on Mo or a silicide.", "Against 9 binding energies of H, O and small molecules on Ru, Rh and Ir, derived from measurements, the mean absolute error was 0.33 eV (29% of the mean size) in rev-vdW-DF2, 0.49 (43%) in r²SCAN+rVV10, 0.33 (29%) in optB88-vdW and 0.29 (25%) in RPBE. In rev-vdW-DF2, all of them were too strong. RPBE's error is mostly that of NH₃ and two alkanes, which it binds too weakly or not at all. In rev-vdW-DF2, 7 differences between them of over 0.2 eV (0.61 on average) were 25% off, and 100% had the right sign. So rev-vdW-DF2 missed our pass mark (0.2 eV and 25%, with differences under 50% off and 85% right in sign). Trends between faces are barely tested. No measured case had a halogen, a precursor or a large ligand, or was on Mo or a compound."], "this_network": {"fragments": 95, "steps": {"with a saddle": 153, "with no saddle on their lowest proposed path": 9, "with an estimated top": 30, "dropped, since a fragment of theirs falls apart by itself": 2, "left out for want of a value": 4}, "layers": 13, "left_out": ["Ta(NH2)Br5* + H* → Ta(NH2)Br4* + HBr*", "Ta(NH)Br5* + H* → Ta(NH)Br4* + HBr*", "Ta(NH3)Br4* → Ta(HBr)(NH2)Br3*", "Ta(NH)Br4* → Ta(HBr)NBr3*"]}, "how_steps_are_given": "Each functional's list is the reaction energy and the barrier (electronic, in eV), and log10 of the rate constant per second at 200, 300 and 400 °C. All are for the bare face, and count from reactants that lie apart, so crowding changes them. A rate is the constant times each reactant's coverage, and a landing's is for one site at its dose's pressure. The bonds and the prefactor are rev-vdW-DF2's, and the prefactor goes with the electronic barrier at 300 °C. The lists of fastest steps rank only scissions, chosen transfers and desorption, and not additions or most other reverse steps, which may be faster.", "cycle": {"simulation": "rev-vdW-DF2's at 400 °C", "outcome": "no growth of TaN, with solid C favoured", "route": "A closed route for one unit of film, which doesn't run at any useful rate. It's pieced together from the commonest steps in any of that simulation's cycles, with a preference for taking up a co-reactant and for ordinary by-products.", "net": {"reaction": "TaBr5(g) + (CH3)2NNH2(g) → TaN(s) + 1/2 C2H4(g) + HCN(g) + 5 HBr(g)", "electronic energy, and free energy at 200, 300 and 400 °C with each gas at 1 bar, in eV": {"rev-vdW-DF2": [3.12, -0.52, -1.13, -1.75], "r²SCAN+rVV10": [3.44, -0.21, -0.82, -1.43], "optB88-vdW": [3.26, -0.38, -1.0, -1.61], "RPBE": [3.05, -0.6, -1.21, -1.82]}, "agreement": "The functionals agree on the sign at 300 °C, where they differ by up to 0.39 eV, or 38% of its mean size."}, "doses": [{"dose": "TaBr5", "sum": "2/3 TaN(s) + TaBr5(g) + N* → 5/3 TaNBr3*", "steps": [{"step": "TaBr5(g) → TaBr3* + 2 Br*", "note": "No minimum was found for TaBr5*, whose pieces stand for it.", "rev-vdW-DF2": [-7.22, 0.0, 3.5, 3.5, 3.4], "r²SCAN+rVV10": [-7.85, 0.0, 3.5, 3.5, 3.4], "optB88-vdW": [-7.26, 0.0, 3.5, 3.5, 3.4], "RPBE": [-4.98, 0.0, 3.5, 3.5, 3.4]}, {"step": "TaBr3* + N* → TaNBr3*", "rev-vdW-DF2": [-0.87, 0.83, 3.9, 5.5, 6.6], "r²SCAN+rVV10": [-0.95, 0.91, 3.1, 4.8, 6.0], "optB88-vdW": [-0.91, 0.8, 4.3, 5.8, 6.8], "RPBE": [-1.14, 0.61, 6.3, 7.4, 8.2], "bonds_at_the_saddle": "Ta–N 3.47 Å", "log10_prefactor": 12.8}, {"step": "TaN(s) → TaN*, as at a kink, with no saddle by assumption", "times": "2/3", "reaction_energy_eV": {"rev-vdW-DF2": 1.39, "r²SCAN+rVV10": 1.53, "optB88-vdW": 1.29, "RPBE": 1.14}}, {"step": "TaN* + Br* → TaNBr*", "times": "2/3", "rev-vdW-DF2": [-0.06, 0.32, 9.0, 9.6, 10.0], "r²SCAN+rVV10": [-0.09, 0.28, 9.3, 9.9, 10.2], "optB88-vdW": [0.01, 0.32, 9.0, 9.6, 10.0], "RPBE": [-0.23, 0.24, 9.8, 10.3, 10.6], "bonds_at_the_saddle": "Ta–Br 3.33 Å", "log10_prefactor": 12.4}, {"step": "TaNBr* + Br* → TaNBr2*", "times": "2/3", "rev-vdW-DF2": [0.16, 0.46, 7.4, 8.2, 8.8], "r²SCAN+rVV10": [0.12, 0.46, 7.4, 8.3, 8.9], "optB88-vdW": [0.1, 0.48, 7.2, 8.1, 8.7], "RPBE": [0.14, 0.53, 6.7, 7.7, 8.3], "bonds_at_the_saddle": "Ta–Br 3.12 Å", "log10_prefactor": 12.3}, {"step": "TaNBr2* + Br* → TaNBr3*", "times": "2/3", "note": "Its lowest proposed path had no saddle. Any further barrier is the height of a pose on that path over the lowest one.", "rev-vdW-DF2": [0.64, 0.64, 5.9, 7.2, 8.1], "r²SCAN+rVV10": [0.75, 0.75, 4.8, 6.3, 7.3], "optB88-vdW": [0.66, 0.66, 5.8, 7.1, 8.0], "RPBE": [0.63, 0.63, 6.1, 7.3, 8.2], "log10_prefactor": 12.9}]}, {"dose": "(CH3)2NNH2", "sum": "5/3 TaNBr3* + (CH3)2NNH2(g) → 5/3 TaN(s) + 1/2 C2H4(g) + HCN(g) + 5 HBr(g) + N*", "steps": [{"step": "(CH3)2NNH2(g) → (CH3)2NNH2*", "rev-vdW-DF2": [-2.06, 0.0, 5.0, 5.0, 4.9], "r²SCAN+rVV10": [-2.3, 0.0, 5.0, 5.0, 4.9], "optB88-vdW": [-2.14, 0.0, 5.0, 5.0, 4.9], "RPBE": [-0.9, 0.0, 5.0, 5.0, 4.9]}, {"step": "TaNBr3* → TaNBr2* + Br*", "times": "5/3", "note": "Its lowest proposed path had no saddle. Any further barrier is the height of a pose on that path over the lowest one.", "rev-vdW-DF2": [-0.64, 0.0, 13.0, 13.1, 13.1], "r²SCAN+rVV10": [-0.75, 0.0, 13.0, 13.1, 13.1], "optB88-vdW": [-0.66, 0.0, 13.0, 13.1, 13.1], "RPBE": [-0.63, 0.0, 13.0, 13.1, 13.1], "log10_prefactor": 13.1}, {"step": "(CH3)2NNH2* → CH3N(CH3)NH* + H*", "rev-vdW-DF2": [-1.43, 0.42, 9.9, 10.5, 10.8], "r²SCAN+rVV10": [-1.53, 0.43, 9.8, 10.4, 10.7], "optB88-vdW": [-1.44, 0.44, 9.7, 10.2, 10.6], "RPBE": [-1.14, 0.44, 9.7, 10.2, 10.6], "bonds_at_the_saddle": "N–H 1.35 Å", "log10_prefactor": 14.1}, {"step": "CH3N(CH3)NH* → N(CH3)2* + NH*", "rev-vdW-DF2": [-2.44, 0.27, 11.3, 11.8, 12.1], "r²SCAN+rVV10": [-2.53, 0.37, 10.2, 10.9, 11.3], "optB88-vdW": [-2.56, 0.23, 11.8, 12.1, 12.4], "RPBE": [-2.76, 0.04, 13.0, 13.1, 13.1], "bonds_at_the_saddle": "N–N 1.75 Å", "log10_prefactor": 14.1}, {"step": "TaNBr2* → TaNBr* + Br*", "times": "5/3", "rev-vdW-DF2": [-0.16, 0.3, 9.1, 9.6, 10.0], "r²SCAN+rVV10": [-0.12, 0.33, 8.8, 9.4, 9.8], "optB88-vdW": [-0.1, 0.38, 8.3, 9.0, 9.5], "RPBE": [-0.14, 0.38, 8.3, 9.0, 9.4], "bonds_at_the_saddle": "Ta–Br 3.12 Å", "log10_prefactor": 12.3}, {"step": "N(CH3)2* → CH3NCH2* + H*", "rev-vdW-DF2": [-1.17, 0.94, 3.9, 5.5, 6.5], "r²SCAN+rVV10": [-1.27, 1.02, 3.2, 4.8, 6.0], "optB88-vdW": [-1.09, 1.0, 3.4, 5.0, 6.1], "RPBE": [-0.79, 1.09, 2.4, 4.2, 5.4], "bonds_at_the_saddle": "C–H 1.78 Å", "log10_prefactor": 13.7}, {"step": "CH3NCH2* → CH3NCH* + H*", "rev-vdW-DF2": [-0.72, 0.47, 8.9, 9.6, 10.1], "r²SCAN+rVV10": [-0.78, 0.53, 8.3, 9.1, 9.7], "optB88-vdW": [-0.72, 0.47, 8.9, 9.6, 10.1], "RPBE": [-0.63, 0.62, 7.4, 8.3, 9.0], "bonds_at_the_saddle": "C–H 1.70 Å", "log10_prefactor": 13.7}, {"step": "CH3NCH* → CH2NCH* + H*", "rev-vdW-DF2": [-0.49, 1.21, 0.9, 2.9, 4.3], "r²SCAN+rVV10": [-0.57, 1.21, 0.9, 2.9, 4.4], "optB88-vdW": [-0.49, 1.29, 0.0, 2.2, 3.7], "RPBE": [-0.3, 1.37, -0.8, 1.5, 3.1], "bonds_at_the_saddle": "C–H 1.44 Å", "log10_prefactor": 13.6}, {"step": "CH2NCH* → CH2NC* + H*", "rev-vdW-DF2": [0.2, 1.22, 1.4, 3.5, 5.0], "r²SCAN+rVV10": [0.31, 1.34, 0.2, 2.5, 4.1], "optB88-vdW": [0.18, 1.21, 1.6, 3.6, 5.1], "RPBE": [0.16, 1.15, 2.3, 4.2, 5.6], "bonds_at_the_saddle": "C–H 1.75 Å", "log10_prefactor": 14.3}, {"step": "TaNBr* → TaN* + Br*", "times": "5/3", "rev-vdW-DF2": [0.06, 0.38, 8.3, 9.0, 9.5], "r²SCAN+rVV10": [0.09, 0.37, 8.4, 9.1, 9.6], "optB88-vdW": [-0.01, 0.3, 9.1, 9.7, 10.1], "RPBE": [0.23, 0.47, 7.4, 8.2, 8.8], "bonds_at_the_saddle": "Ta–Br 3.33 Å", "log10_prefactor": 12.4}, {"step": "CH2NC* → CN* + CH2*", "rev-vdW-DF2": [-0.87, 0.96, 3.8, 5.5, 6.7], "r²SCAN+rVV10": [-0.98, 0.91, 4.3, 5.9, 7.0], "optB88-vdW": [-0.86, 0.91, 4.3, 5.9, 7.1], "RPBE": [-0.82, 1.01, 3.3, 5.1, 6.3], "bonds_at_the_saddle": "N–C 2.11 Å", "log10_prefactor": 13.9}, {"step": "TaN* → TaN(s), as at a kink, with no saddle by assumption", "times": "5/3", "reaction_energy_eV": {"rev-vdW-DF2": -1.39, "r²SCAN+rVV10": -1.53, "optB88-vdW": -1.29, "RPBE": -1.14}}, {"step": "2 CH2* → C2H4*", "times": "1/2", "rev-vdW-DF2": [0.25, 1.84, -7.3, -3.8, -1.3], "r²SCAN+rVV10": [0.22, 1.91, -8.1, -4.4, -1.9], "optB88-vdW": [0.26, 1.81, -7.0, -3.5, -1.1], "RPBE": [0.2, 1.87, -7.7, -4.1, -1.6], "bonds_at_the_saddle": "C–C 2.20 Å", "log10_prefactor": 12.3}, {"step": "C2H4* → C2H4(g)", "times": "1/2", "rev-vdW-DF2": [2.06, 2.06, -4.9, -1.1, 1.5], "r²SCAN+rVV10": [2.36, 2.36, -8.1, -3.8, -0.8], "optB88-vdW": [2.05, 2.05, -4.8, -1.1, 1.5], "RPBE": [1.3, 1.3, 3.2, 5.5, 7.1], "log10_prefactor": 17.0}, {"step": "NH* → H* + N*", "rev-vdW-DF2": [-0.04, 1.58, -2.6, 0.1, 2.0], "r²SCAN+rVV10": [-0.03, 1.64, -3.1, -0.3, 1.6], "optB88-vdW": [-0.07, 1.62, -3.0, -0.2, 1.8], "RPBE": [-0.02, 1.62, -2.9, -0.2, 1.8], "bonds_at_the_saddle": "N–H 1.46 Å", "log10_prefactor": 14.1}, {"step": "CN* + H* → HCN*", "rev-vdW-DF2": [0.04, 1.09, 2.1, 4.1, 5.4], "r²SCAN+rVV10": [-0.03, 1.1, 1.9, 3.9, 5.3], "optB88-vdW": [0.06, 1.09, 2.1, 4.0, 5.4], "RPBE": [0.06, 1.11, 1.9, 3.9, 5.3], "bonds_at_the_saddle": "C–H 1.75 Å", "log10_prefactor": 13.6}, {"step": "HCN* → HCN(g)", "rev-vdW-DF2": [3.3, 3.3, -17.3, -11.3, -7.1], "r²SCAN+rVV10": [3.65, 3.65, -21.1, -14.4, -9.7], "optB88-vdW": [3.25, 3.25, -16.8, -10.9, -6.7], "RPBE": [2.44, 2.44, -8.3, -3.8, -0.7], "log10_prefactor": 17.7}, {"step": "Br* + H* → HBr*", "times": "5", "rev-vdW-DF2": [2.73, 2.85, -16.5, -11.2, -7.5], "r²SCAN+rVV10": [2.93, 3.04, -18.6, -12.9, -8.9], "optB88-vdW": [2.76, 2.89, -16.9, -11.5, -7.8], "RPBE": [2.65, 2.71, -15.0, -9.9, -6.4], "bonds_at_the_saddle": "Br–H 1.48 Å", "log10_prefactor": 13.9}, {"step": "HBr* → HBr(g)", "times": "5", "rev-vdW-DF2": [0.85, 0.85, 6.2, 7.7, 8.7], "r²SCAN+rVV10": [0.94, 0.94, 5.3, 6.9, 8.0], "optB88-vdW": [0.88, 0.88, 5.9, 7.4, 8.4], "RPBE": [0.31, 0.31, 11.9, 12.4, 12.7], "log10_prefactor": 15.1}]}]}, "competing_reactions": {"fastest_steps_of_each_reactant_and_ligand": {"(CH3)2NNH2*": [{"step": "(CH3)2NNH2* → N(CH3)2* + NH2*", "rev-vdW-DF2": [-3.23, 0.32, 10.6, 11.2, 11.5], "r²SCAN+rVV10": [-3.41, 0.39, 9.9, 10.5, 11.0], "optB88-vdW": [-3.35, 0.28, 11.1, 11.5, 11.8], "RPBE": [-3.34, 0.32, 10.6, 11.1, 11.5], "bonds_at_the_saddle": "N–N 1.76 Å", "log10_prefactor": 14.0}, {"step": "(CH3)2NNH2* → CH3N(CH3)NH* + H*", "values": "as above"}, {"step": "(CH3)2NNH2* → (CH3)2NNH2(g)", "rev-vdW-DF2": [2.06, 2.06, -3.0, 0.6, 3.1], "r²SCAN+rVV10": [2.3, 2.3, -5.5, -1.5, 1.3], "optB88-vdW": [2.14, 2.14, -3.9, -0.1, 2.5], "RPBE": [0.9, 0.9, 9.3, 10.8, 11.8], "log10_prefactor": 18.7}]}, "the_precursor_alone": {"about": "One dose and purge of the precursor on the clean face at 400 °C, in rev-vdW-DF2's simulation.", "gases_given_off_less_taken_up_per_nm2": {"TaBr4(g)": 12, "TaBr5(g)": -11}, "left_on_each_nm2": {"Br*": 3.1, "TaNBr3*": 1.3, "N*": 1.0}, "doubt": "For its gases to leave at 400 °C, the model's crowding has to weaken their binding: TaBr4's by at least 2.8 eV. On a real face they may stay, or react in another way.", "one_of_its_routes": "TaBr5(g) → TaBr4(g) + Br*", "steps": [{"step": "TaBr5(g) → TaBr3* + 2 Br*", "values": "as above"}, {"step": "TaBr3* + Br* → TaBr4*", "rev-vdW-DF2": [0.76, 0.95, 2.3, 4.0, 5.3], "r²SCAN+rVV10": [0.8, 0.99, 1.9, 3.7, 5.0], "optB88-vdW": [0.74, 0.99, 1.9, 3.7, 5.0], "RPBE": [0.64, 0.97, 2.1, 3.9, 5.2], "bonds_at_the_saddle": "Ta–Br 3.13 Å", "log10_prefactor": 12.4}, {"step": "TaBr4* → TaBr4(g)", "rev-vdW-DF2": [5.45, 5.45, -38.5, -28.6, -21.6], "r²SCAN+rVV10": [5.73, 5.73, -41.5, -31.1, -23.8], "optB88-vdW": [5.45, 5.45, -38.6, -28.6, -21.7], "RPBE": [3.45, 3.45, -17.2, -11.0, -6.7], "log10_prefactor": 19.3}]}, "by_thermodynamics": {"about": "Each reactant's most favourable overall reaction by itself or with the film, whatever its rate, among the calculated solids and this network's gases, by rev-vdW-DF2's free energy at 300 °C.", "TaBr5": "none", "(CH3)2NNH2": {"reaction": "10 TaN(s) + (CH3)2NNH2(g) → 2 Ta5N6(s) + 2 CH4(g)", "electronic energy, and free energy at 200, 300 and 400 °C with each gas at 1 bar, in eV": {"rev-vdW-DF2": [-3.41, -4.39, -4.54, -4.68], "r²SCAN+rVV10": [-3.51, -4.49, -4.64, -4.78], "optB88-vdW": [-3.68, -4.66, -4.81, -4.95], "RPBE": [-3.08, -4.06, -4.2, -4.35]}, "agreement": "The functionals agree on the sign at 300 °C, where they differ by up to 0.61 eV, or 13% of its mean size."}}, "decomposition_in_the_gas": {"method": "Single points in Gaussian bases in our DFT code, on PBE0-D3(BJ) structures, for the single steps that a search with the learned potential OrbMol-v2 found likeliest. Saddles have transition-state theory's rates, and bonds that break without one a ceiling, from rejoining at every collision. The rates are for 10 Pa of the vapour in 100 Pa of N2, and are forward ones alone, so less is lost where the products rejoin. Surfaces, chains and routes of several steps aren't counted, and can be far faster. Against 5 measured rates of silanes' and aluminium alkyls' eliminations at high pressure, the rates were off by a mean factor of 18.1 in ωB97M-V, 19.8 in PBE0-D3(BJ) and 86.0 in r²SCAN-D4. As free-energy barriers, in ωB97M-V, 8 differences between them of over 0.2 eV (0.68 on average) were 29% off, and 100% had the right sign. So ωB97M-V missed our pass mark (tenfold, with differences under 50% off and 85% right in sign). No transition metal's rate was checked, nor the slowing at low pressure. These rates aren't in the simulation.", "TaBr5": {"fastest_at_400_°C": "TaBr5 → TaBr4 + Br", "log10 of a ceiling on the calculated channels' forward rate per second at 200, 300 and 400 °C": {"ωB97M-V": [-10.3, -5.7, -2.6], "PBE0-D3(BJ)": [-13.0, -7.9, -4.4], "r²SCAN-D4": [-14.1, -8.8, -5.1], "ωB97M(2)": [-13.2, -8.0, -4.5], "CCSD(T)": [-12.8, -7.7, -4.2]}}, "(CH3)2NNH2": {"fastest_at_400_°C": "(CH3)2NNH2 → N(CH3)2 + NH2", "log10 of a ceiling on the calculated channels' forward rate per second at 200, 300 and 400 °C": {"ωB97M-V": [-9.6, -4.9, -1.7], "PBE0-D3(BJ)": [-8.5, -4.0, -1.1], "r²SCAN-D4": [-6.3, -2.5, 0.1], "ωB97M(2)": [-10.2, -5.3, -2.0], "CCSD(T)": [-9.4, -4.7, -1.6]}}}}, "simulated_growth": {"about": "Simulated every 25 °C. Growth is the metal's atoms a nm² in the last cycle, and counts from 0.15. It's unlimited, as in chemical vapour deposition, if it's over 30 or if a dose of the precursor by itself still deposits over a quarter as much after 200 to 1,900 s of it, on the shared steps, which lack any traps or routes that this cycle's add. That deposit may then still be changing, by tenfold or more. What one reactant deposits otherwise is named at about that share, and etching is a net loss of the metal. Such rates assume an endless supply of gas. Self-limited growth needn't be saturated, since the cycle may clear the residues that stop a reactant by itself. A window is where growth is self-limited, the metal's share of the deposit is within 9 at.% of the film's, the precursor doesn't go on depositing with its residues, and no foreign solid is named. One is named only if it's favoured at the end of every dose (in unlimited growth, of the precursor's), among the elements and the incomplete set of compounds, nearly all binary, that were calculated. The face also has to hold over one atom a nm² of each of its foreign elements, even if only in whole ligands, so a solid may be favoured within a window too. Of several, the one that gains most for each of its atoms is named, though another may be more stable. All four functionals put every checked deposition from a halide, a carbonyl or RuO4 too far uphill, by about half of its enthalpy's mean size, so a lack of growth, or etching, may be false even where they agree.", "doubt": "On a nitride the model has only some of the states through which a real cycle may run, and the metal has to lose its halogens and organic ligands before it joins the film. That can decide the outcome, so a lack of growth may be false.", "rev-vdW-DF2": {"outcomes": {"50 to 125 °C": "no growth of TaN, with solid Ta3Br7 favoured", "150 to 400 °C": "no growth of TaN, with solid C favoured", "425 to 475 °C": "etching, with solid C favoured; a dose converts or removes nearly all of the main solid within reach, so the amounts may depend on that assumed depth", "500 to 650 °C": "no growth of TaN, with solid C favoured"}, "°C": [100, 150, 200, 250, 300, 350, 400], "Ta in a cycle": [0, 0, 0, 0, 0, -0.0058, -0.1], "N in a cycle": [0, 0, 0, 0.01, 0, -0.0058, -0.1], "Ta from the precursor alone": [0, 0, 0, 0, -0.023, -0.19, "etches all within reach"], "at_400_°C_where_the_cycles_give_no_growth": {"left_on_each_nm2": {"N*": 3.6, "Br*": 1.4, "TaNBr3*": 1.4, "C2*": 1.0}}}, "r²SCAN+rVV10": {"outcomes": {"50 to 150 °C": "no growth of TaN, with solid Ta3Br7 favoured", "175 to 450 °C": "no growth of TaN, with solid C favoured", "475 to 600 °C": "etching, with solid C favoured; a dose converts or removes nearly all of the main solid within reach, so the amounts may depend on that assumed depth", "625 to 650 °C": "no growth of TaN, with solid C favoured"}, "°C": [100, 150, 200, 250, 300, 350, 400], "Ta in a cycle": [0, 0, 0, 0, 0, -0.0059, -0.015], "N in a cycle": [0, 0, 0, 0, 0.014, -0.0082, -0.015], "Ta from the precursor alone": [0, 0, 0, 0, 0, -0.037, -0.22], "still_changing_in_the_last_cycle": "200 and 375 °C", "at_400_°C_where_the_cycles_give_no_growth": {"left_on_each_nm2": {"N*": 3.6, "TaNBr3*": 2.0, "CH2*": 1.0, "Br*": 0.84}}}, "optB88-vdW": {"outcomes": {"50 to 125 °C": "no growth of TaN, with solid Ta3Br7 favoured", "150 to 425 °C": "no growth of TaN, with solid C favoured", "450 °C": "etching, with solid C favoured", "475 °C": "etching, with solid C favoured; a dose converts or removes nearly all of the main solid within reach, so the amounts may depend on that assumed depth", "500 to 650 °C": "no growth of TaN, with solid C favoured"}, "°C": [100, 150, 200, 250, 300, 350, 400], "Ta in a cycle": [0, 0, 0, 0, 0, 0, -0.017], "N in a cycle": [0, 0, 0, 0.013, 0, 0, -0.017], "Ta from the precursor alone": [0, 0, 0, 0, -0.23, 0, "etches all within reach"], "at_400_°C_where_the_cycles_give_no_growth": {"left_on_each_nm2": {"N*": 3.6, "TaNBr3*": 2.0, "C2*": 1.0, "Br*": 0.54}}}, "RPBE": {"outcomes": {"50 to 400 °C": "no growth of TaN", "425 °C": "no growth of TaN, with solid C favoured", "450 to 475 °C": "etching, with solid C favoured", "500 to 650 °C": "no growth of TaN, with solid C favoured"}, "°C": [100, 150, 200, 250, 300, 350, 400], "Ta in a cycle": [-0.0085, 0, 0, -0.0065, 0, 0, -0.04], "N in a cycle": [-0.0085, 0, 0, -0.0061, 0, 0, -0.041], "Ta from the precursor alone": [0, -0.0085, 0, 0, -0.061, 0, "etches all within reach"], "still_changing_in_the_last_cycle": "275 and 450 to 500 °C", "at_400_°C_where_the_cycles_give_no_growth": {"left_on_each_nm2": {"N*": 3.6, "TaNBr3*": 2.1, "Br*": 0.76, "C2*": 0.24}}}, "rev-vdW-DF2, if every adsorbate crowds every other": {"50 to 200 °C": "no growth of TaN", "225 to 325 °C": "no growth of TaN, with solid Ta3Br7 favoured", "350 to 525 °C": "no growth of TaN", "550 to 650 °C": "no growth of TaN, with solid C favoured"}, "rev-vdW-DF2, if a metal atom can join or leave the film with one halogen, as at a kink": {"50 to 125 °C": "no growth of TaN, with solid Ta3Br7 favoured", "150 to 400 °C": "no growth of TaN, with solid C favoured", "425 to 475 °C": "etching, with solid C favoured; a dose converts or removes nearly all of the main solid within reach, so the amounts may depend on that assumed depth", "500 to 650 °C": "no growth of TaN, with solid C favoured"}}, "one_simulated_cycle": {"about": "Cycle 39 of rev-vdW-DF2's simulation at 400 °C, on each nm². Only the largest amounts are given.", "doses": [{"dose": "TaBr5", "gases_given_off_less_taken_up": {"TaBr4(g)": 0.52, "TaBr5(g)": -0.48, "N2(g)": 0.18, "H2(g)": 0.088, "C2H2(g)": 0.011, "Br2(g)": 0.008}, "left_after_its_purge": {"N*": 3.6, "TaNBr3*": 1.6, "Br*": 1.1, "C2*": 1.1, "H*": 0.055}, "change_in_solids": {"TaN(s)": 1.3, "Ta5N6(s)": -0.29, "Ta4N5(s)": -0.021}}, {"dose": "(CH3)2NNH2", "gases_given_off_less_taken_up": {"H2(g)": 13, "HCN(g)": 4.4, "(CH3)2NNH2(g)": -4.4, "C2H2(g)": 2.1, "N2(g)": 2.0, "TaBr5(g)": 0.064, "C2H4(g)": 0.023}, "left_after_its_purge": {"N*": 3.6, "Br*": 1.4, "TaNBr3*": 1.4, "C2*": 1.0, "H*": 0.16, "CH2*": 0.052}, "change_in_solids": {"TaN(s)": -1.4, "Ta5N6(s)": 0.29, "Ta4N5(s)": 0.021}}]}, "simulated_window_up_to_400_°C": {"rev-vdW-DF2": "none", "r²SCAN+rVV10": "none", "optB88-vdW": "none", "RPBE": "none", "agreement": "No functional has one.", "rev-vdW-DF2, if every adsorbate crowds every other": "none", "rev-vdW-DF2, if the steps whose tops weren't found have no barrier": "none", "rev-vdW-DF2, if a metal atom can join or leave the film with one halogen, as at a kink": "none"}}